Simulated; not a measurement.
{"formula": "Mg3Co2P2", "space_group": "Cmcm", "property": "relaxed structure and formation energy", "method": {"name": "r²SCAN", "program": "dft", "known_error": "On compounds other than oxides and halides in our tests, it missed measured formation enthalpies by 0.06 eV per atom and volumes by 1.6% on average. Its competing phases and elements may have used any of our builds. Put on one zero, their energies agreed within 0.13 meV per atom in nine of ten, but about one magnetic run in fifty ended in another state."}, "notes": ["A learned potential took the relaxation's first steps, and DFT finished it. No distortion of lower symmetry was looked for, except any that an order of spins or orbitals brings, so the crystal may be unstable against one.", "The hull is built from a list of measured and predicted phases of these elements, in the same method. Most of those were relaxed by a learned potential and then loosely by DFT, which in a few left the potential's cell as it was.", "In our tests the cohesive energies of 22 transition metals missed by 0.4 eV per atom on average, and a compound carries its elements' errors in proportion.", "The states at the Fermi level are averaged over about 0.1 eV.", "A label such as Mg1 counts that element's sites, in the structure's order.", "The formation energy is relative to hcp Mg, ferromagnetic fcc Co (lower in r²SCAN than its usual form) and black P (measured enthalpies usually start from red P or else from white P, which lies higher).", "Our list of phases has no other structure of this formula, so none was compared.", "r²SCAN puts the magnetic metals Cr, Fe and Co too low in energy beside many of their compounds, so one that has been made can seem unstable, most of all where that element is among its competing phases. In our tests, the formation energies of CoSb, Co₂P, Zr₂Co, HfCo₂, FeGe, FeSi and Cr₃Si lay about 0.1 to 0.2 eV per atom above measured ones, but those of Pt's alloys with Cr or Fe (CrPt₃, FePt, FePt₃ and Fe₃Pt) lay about as far below."], "values": {"formation_energy_eV_per_atom": -0.492, "energy_above_hull_meV_per_atom": 96, "cohesive_energy_eV_per_atom": 3.54, "band_gap_eV": 0.0, "states_at_fermi_level_per_eV_per_atom": 0.31, "unenhanced_sommerfeld_coefficient_mJ_per_K2_per_mol_of_atoms": 0.74, "density_g_per_cm3": 4.15, "volume_Å3_per_atom": 14.45, "magnetic_order": "none", "dimensions_of_bonding": 3, "is_polar": false, "nearest_neighbours_Å": {"Co–P": 2.19, "Mg–P": 2.62}, "neighbours": {"Mg1": "5 P (2 at 2.69, 1 at 2.78 and 2 at 2.91 Å) and 4 Co at 2.75 Å", "Mg2": "5 P (2 at 2.62, 1 at 2.90 and 2 at 3.04 Å) and 4 Co (1 at 2.66, 2 at 2.73 and 1 at 2.74 Å)", "Co": "3 P (2 at 2.19 and 1 at 2.25 Å), 1 Co at 2.38 Å and 6 Mg at 2.66 to 2.75 Å", "P1": "4 Co at 2.19 Å and 8 Mg (2 at 2.90, 2 at 2.91 and 4 at 3.04 Å) [distorted PCo₄Mg₈ icosahedron]", "P2": "2 Co at 2.25 Å (115° apart) and 7 Mg (4 at 2.62, 2 at 2.69 and 1 at 2.78 Å)"}, "shortest_distances_of_other_pairs_Å": {"Mg–Mg": 3.09}, "lowest_mixture_of_other_formulas": [{"formula": "Mg3P2", "space_group": "Ia-3", "share_of_atoms": 0.714, "formation_energy_eV_per_atom": -0.824, "structure_is_from": "the Materials Project"}, {"formula": "Co", "share_of_atoms": 0.286}], "energy_above_that_mixture_meV_per_atom": 96}, "structure": {"cell": {"a": 3.673, "b": 9.474, "c": 11.622}, "sites": [["Mg", "4c", 0, 0.0129, 0.25], ["Mg", "8f", 0, 0.2785, 0.6045], ["Co", "8f", 0, 0.4331, 0.0868], ["P", "4a", 0, 0, 0], ["P", "4c", 0, 0.3061, 0.25]], "relaxed_in": "r²SCAN", "before_relaxation": {"source": "a calculated one from the Open Quantum Materials Database", "space_group": "Cmcm", "cell": {"a": 3.693, "b": 9.495, "c": 11.683}, "sites": [["Mg", "4c", 0, 0.0125, 0.25], ["Mg", "8f", 0, 0.279, 0.6042], ["Co", "8f", 0, 0.4326, 0.0878], ["P", "4a", 0, 0, 0], ["P", "4c", 0, 0.3042, 0.25]]}}, "notes_on_the_results": {"notes": ["Through its 5 P, Mg1 shares faces with 2 Mg, edges with 4 Mg and 4 Co, and corners with 18 Mg (Mg–P–Mg 86 to 180°) and 6 Co. Through its 5 P, Mg2 shares a face with 1 Mg, edges with 8 Mg and 4 Co, and corners with 14 Mg (Mg–P–Mg 112 to 180°) and 8 Co. Through its 3 P, Co shares edges with 6 Mg and 1 Co, and corners with 11 Mg and 5 Co (Co–P–Co 114 to 180°).", "The relaxed crystal is itself among the listed phases, one from OQMD.", "No lower state came from starting with parallel or opposed spins."]}, "run_times": {"relaxation_and_ground_state": ["The learned potential PET-OMat, first guess at the structure, which DFT may not use (14 atoms): 14 s on 4 vCPUs (AMD EPYC).", "r²SCAN single point, 2 runs (14 atoms): 13 s (288 k-points, light settings) and 14 s (48 k-points, spin-polarised) on 4 vCPUs (AMD EPYC).", "r²SCAN single point, 9 runs: from 9 s (14 atoms, 480 k-points) to 27 s (28 atoms, 144 k-points, spin-polarised, light settings) on 16 vCPUs (AMD EPYC), summing to 2.4 min.", "r²SCAN relaxation (14 atoms, 192 k-points, 5 steps): 11 s on 16 vCPUs (AMD EPYC).", "r²SCAN single point with band energies (14 atoms, 288 k-points, bands at 208 k-points): 12 s on 16 vCPUs (AMD EPYC).", "Together these used 48 vCPU-minutes."]}}